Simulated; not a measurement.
{"formula": "Ag2HgSiSe4", "space_group": "I-42m", "property": "lattice thermal conductivity", "of": {"temperature_K": 300}, "method": {"name": "harmonic phonons by finite displacements in r²SCAN+rVV10", "program": "Our DFT code for the forces and phonopy 4.13 for the interpolation, with our own scripts for the force constants and sums", "known_error": "In our tests of r²SCAN, 11 of 136 crystals with a measured structure had an imaginary mode, and in 7 crystals whose lowest mode was at 20i to 73i cm⁻¹, VASP's lay within 9 cm⁻¹ of it."}, "notes": ["Wavevectors q are in the reciprocal axes of the conventional cell.", "The values leave out spin–orbit coupling.", "The remaining notes are on the crystal's structure and ground state.", "The ground state's two gaps alone don't show whether spin–orbit coupling has inverted the bands.", "r²SCAN+rVV10 puts Cu's and Ag's filled d levels too high, so such a compound's gap is typically 0.6 to 1.1 eV too narrow, and can close."], "caution": "Some of these results are doubtful; see the notes after them.", "values": {"conductivity_W_per_m_K": null}, "structure": {"cell": {"a": 5.823, "c": 11.99}, "sites": [["Ag", "4d", 0, 0.5, 0.25], ["Hg", "2a", 0, 0, 0], ["Si", "2b", 0, 0, 0.5], ["Se", "8i", 0.2201, 0.2201, 0.3835]], "relaxed_in": "r²SCAN+rVV10", "starting_structure": "a calculated one, made by putting other elements into a structure from the Materials Project or the Crystallography Open Database and relaxing it with the learned potential PET-OMat"}, "ground_state": {"method": "r²SCAN+rVV10", "program": "our DFT code", "energy_above_hull_meV_per_atom": 29, "magnetic_order": "none"}, "notes_on_the_results": {"notes": ["No conductivity was calculated, since the Boltzmann equation needs every phonon to be real.", "There are imaginary modes at 1 of the 4 wavevectors that were calculated. The lowest calculated mode is 13i cm⁻¹ at the zone-boundary point q = (0, 0, 1). It has 70% of its kinetic energy on Ag and 30% on Se. Ag moves furthest. So the crystal would probably distort at 0 K, unless zero-point motion prevents it. Heat can make such a structure stable, which harmonic phonons can't show."]}, "run_times": {"this_property": ["Our DFT code, r²SCAN+rVV10 single point (8 atoms, 256 k-points): 17 s on 4 vCPUs (AMD EPYC).", "Our DFT code, r²SCAN+rVV10 single point, 34 runs: from 15 s (8 atoms, 256 k-points) to 42 s (16 atoms, 128 k-points) on 16 vCPUs (AMD EPYC), summing to 17 min.", "Our DFT code, r²SCAN DFPT permittivity and Born charges with their ground state (8 atoms, 200 k-points, further k-points of its own for the field's response): 39 s on 16 vCPUs (AMD EPYC).", "phonopy, phonon spectrum and thermal properties from given force constants (8 atoms): 2 s on 4 vCPUs (Intel Xeon).", "phonopy, phonon density of states from given force constants (8 atoms): 2 s on 4 vCPUs (Intel Xeon).", "Together these used 4.8 vCPU-hours."]}}